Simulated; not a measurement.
{"formula": "SrNb2V2O11", "space_group": "Cm", "property": "surface energy and band edges", "of": {"face": "(1 1 1)", "terminations": ["2 O (out of 3 O), with Sr at 0.16 Å beneath it as cut", "O (out of 3 O), with O at 1.44 Å beneath it as cut"]}, "method": {"name": "r²SCAN on a slab", "program": "dft"}, "notes": ["The cut shares one plane's atoms unevenly between the two sides, and a face that ends in a whole plane can have very different values.", "The cut breaks 6.6 Sr–O (2.58 to 2.94 Å) and 4.9 Nb–O (1.90 to 2.06 Å) bonds per nm², for the two new faces together.", "The slab's two sides differ, so its energy and stress are their means, and any pair of numbers is in the order of the terminations.", "The slab is bare and stoichiometric. A learned potential (PET-OMat) chose its cut.", "The remaining notes are on the crystal's structure and ground state.", "In our tests on thirteen oxides of pentavalent V, the gap in r²SCAN was from 13% narrower than the measured one to 30% wider, and more often wider."], "caution": "Some of these results are doubtful; see the notes after them.", "structure": {"cell": {"a": 9.526, "b": 5.552, "c": 9.504, "beta": 109.22}, "sites": [["Sr", "2a", 0, 0, 0], ["Nb", "2a", 0.0863, 0, 0.3896], ["Nb", "2a", 0.8271, 0, 0.6116], ["V", "2a", 0.3659, 0, 0.185], ["V", "2a", 0.5735, 0, 0.8157], ["O", "2a", 0.2326, 0, 0.2714], ["O", "2a", 0.2718, 0, 1.0063], ["O", "2a", 0.5986, 0, -0.0057], ["O", "2a", 0.7466, 0, 0.7896], ["O", "2a", 0.9269, 0, 0.4687], ["O", "4b", 0.192, 0.2505, 0.5164], ["O", "4b", 0.4745, 0.2593, 0.2262], ["O", "4b", 0.4743, 0.2592, 0.7445]], "relaxed_in": "r²SCAN", "starting_structure": "a calculated one from the Open Quantum Materials Database", "slab": {"atoms": 80, "thickness_A": 19.6, "surface_cell": {"a": 5.51, "b": 11.01, "gamma": 89.5}}}, "values": {"mean_surface_energy_J_per_m2": null, "ionisation_energy_eV": null, "electron_affinity_eV": null}, "ground_state": {"method": "r²SCAN", "program": "dft", "energy_above_hull_meV_per_atom": 0, "magnetic_order": "none"}, "notes_on_the_results": {"notes": ["As cut, the slab has an electric field inside, from a polar cut or from charge that passes between its sides, and it wasn't relaxed. Another termination of this face needn't have one. Such a field tilts a slab's levels, and makes its energy depend on its thickness. So its figures are unreliable, and none is given as a value."], "on_the_method": {"known_error": "None applies, since it gives no value."}}, "run_times": {"this_property": ["The learned potential PET-OMat, first guess at the structure, which DFT may not use (16 atoms): 14 s on 4 vCPUs (Intel Xeon).", "The learned potential PET-OMat, screening and relaxations of candidate slabs, 6 runs (at most 128 atoms): from 4.5 min (1 face) to 19 min (13 faces) on 16 vCPUs, summing to 47 min.", "r²SCAN single point, 20 runs: from 15 s (32 atoms, 36 k-points) to 15 min (160 atoms, 25 k-points, cell with vacuum) on 16 vCPUs (AMD EPYC), summing to 64 min.", "r²SCAN single point, 4 runs (16 atoms): from 22 s (56 k-points) to 35 s (72 k-points) on 4 vCPUs (AMD EPYC), summing to 1.8 min.", "r²SCAN single point with band energies (16 atoms, 32 k-points, bands at 1 k-point): 11 s on 4 vCPUs (AMD EPYC).", "HSE06 single point (16 atoms, 32 k-points): 21 s on 16 vCPUs (AMD EPYC).", "Together these used 30 vCPU-hours.", "These runs were for 7 cuts of its faces together."]}}